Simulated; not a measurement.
{"formula": "BaGdO2", "space_group": "R-3m", "property": "surface energy and work function", "of": {"face": "(1 0 -1 1)", "termination": "half a plane of Gd, with O at 0.83 Å beneath it as cut"}, "method": {"name": "r²SCAN on a slab", "program": "dft", "known_error": "In our r²SCAN tests on four faces of Fe and Ni, work functions were 0.25 to 1.0 eV too low, and Fe's mean surface energy matched measurement; other magnets' are untested."}, "notes": ["The slab was started in the crystal's magnetic order, and no other was tried at the face.", "The surface stress is rough: in our test on one face of a metal, it went from 0.8 to 1.9 N/m with the mesh and the thickness.", "The moments are sizes, for each element's outermost atoms, however deep those lie. Each is within a sphere whose radius is about 0.4 of its atom's shortest bond, so a change in that bond at the face changes the value by that alone.", "The cut leaves half of one plane on each side, and a face that ends in a whole plane can have very different values.", "The cut breaks 13.2 Gd–O (2.38 Å) and 8.8 Ba–O (2.84 Å) bonds per nm², for the two new faces together.", "The slab is bare and stoichiometric. A learned potential (PET-OMat, with Tb for Gd) chose its cut and starting positions, from which r²SCAN relaxed it. A reconstruction may have been missed, and no other thickness was tried.", "The remaining notes are on the crystal's structure and ground state.", "Without a U, r²SCAN can turn an insulating oxide or halide with moments into a metal.", "r²SCAN can choose the wrong magnetic order in a metal."], "caution": "Some of these results are doubtful; see the notes after them.", "structure": {"cell": {"a": 3.581, "c": 18.751}, "sites": [["Ba", "3a", 0, 0, 0], ["Gd", "3b", 0, 0, 0.5], ["O", "6c", 0, 0, 0.2296]], "relaxed_in": "r²SCAN", "starting_structure": "a calculated one from the Alexandria database", "slab": {"atoms": 32, "thickness_A": 12.2, "surface_cell": {"a": 6.58, "b": 7.16, "gamma": 105.8}}}, "values": {"surface_energy_J_per_m2": 0.64, "work_function_eV": 2.63, "tensile_surface_stress_averaged_over_directions_N_per_m": 0.5, "outer_atoms_move_out_from_slab_middle_A": {"Gd": -0.24}, "moment_within_spheres_of_topmost_atoms_μB": {"Gd": 6.8}, "their_moment_within_spheres_in_the_crystal_μB": {"Gd": 6.89}}, "ground_state": {"method": "r²SCAN", "program": "dft", "energy_above_hull_meV_per_atom": 90, "magnetic_order": "antiferromagnetic"}, "notes_on_the_results": {"notes": ["Relaxing moves Ba atoms by up to 2.6 Å, so the values are of a face that has rearranged, and may no longer end as it was cut."]}, "run_times": {"this_property": ["The learned potential PET-OMat, first guess at the structure, which DFT may not use (8 atoms): 14 s on 4 vCPUs (Intel Xeon).", "The learned potential PET-OMat, screening and relaxations of candidate slabs, 3 runs (at most 96 atoms): from 35 s (1 face) to 3.5 min (13 faces) on 16 vCPUs, summing to 5.5 min.", "r²SCAN relaxation in a fixed cell (32 atoms, 30 k-points, spin-polarised, cell with vacuum, 8 steps): 6.5 min on 16 vCPUs (AMD EPYC).", "r²SCAN single point, 2 runs (spin-polarised): 5 s (16 atoms, 768 k-points) and 12 s (32 atoms, 64 k-points, cell with vacuum) on one H100 GPU.", "r²SCAN single point, 2 runs (8 atoms, 1,584 k-points, spin-polarised): 59 to 91 s each on 4 vCPUs.", "r²SCAN relaxation in a fixed cell, 2 runs (spin-polarised, cell with vacuum): 2.1 min (16 atoms, 66 k-points, 6 steps) and 11 min (32 atoms, 36 k-points, 7 steps) on 16 vCPUs.", "r²SCAN single point, 2 runs (spin-polarised, cell with vacuum): 2.6 min (16 atoms, 144 k-points) and 15 min (32 atoms, 72 k-points) on 16 vCPUs.", "Together these used 12 vCPU-hours and 16 s of an H100.", "These runs were for 3 cuts of its faces together."]}}